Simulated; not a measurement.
{"formula": "TmTe", "space_group": "Fm-3m", "property": "the electronic and static permittivities, Born charges and optical vibrations at Γ", "method": {"name": "the dielectric response, starting from the crystal as relaxed in B3LYP", "program": "Our DFT code for the ground state", "in_general": "Perturbation theory gives the electronic permittivity and, except in most magnets, the Born charges. Where it can't take the ground state's functional, another stands in. Harmonic vibrations give the ions' part. Against measurements, r²SCAN's electronic permittivity was typically 5% off (HSE06's 2%), at worst 31% high or 66% low, and the top frequency 3%. Across 120 crystals, r²SCAN's static permittivity was typically 4% off below 20, and 21% above. Our DFT code gives the electrons' response and force constants. A repeat uses VASP. Our own scripts take slopes where runs give only forces or Berry phases, impose symmetry and sum rules, find the modes, and apply Gonze and Lee's formulas.", "caveats": ["Its ground states have the 4f electrons of Tm in the valence, without multiplets, so a moment is a spin moment alone. The real Tm²⁺ ion also has a larger orbital moment."]}, "values": {"electronic_permittivity": null, "static_permittivity": null, "refractive_index": null, "birefringence": null, "lowest_optical_vibration_at_Γ_in_cm⁻¹": null, "highest_vibration_at_Γ_without_the_longitudinal_shift_in_cm⁻¹": null, "highest_vibration_at_Γ_with_the_longitudinal_shift_in_cm⁻¹": null}, "structure": {"cell": {"a": 6.515}, "sites": [["Tm", "4a", 0, 0, 0], ["Te", "4b", 0.5, 0.5, 0.5]], "relaxed_in": "B3LYP", "starting_structure": "a measured one from the Crystallography Open Database"}, "notes_on_the_results": {"notes": ["Permittivity: no result. Its electrons found their state only from a start with a U, so the response's own runs could settle in another."]}}